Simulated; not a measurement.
{"formula": "BaTiO3", "space_group": "Pm-3m", "property": "relaxed structure and formation energy", "method": {"name": "r²SCAN", "program": "dft", "known_error": "On oxides and halides in our tests, it missed measured formation enthalpies by 0.07 eV per atom and volumes by 1% on average. Its competing phases and elements may have used any of our builds. Put on one zero, their energies agreed within 0.13 meV per atom in nine of ten, but about one magnetic run in fifty ended in another state."}, "notes": ["The hull is built from a list of measured and predicted phases of these elements, in the same method. Most of those were relaxed by a learned potential and then loosely by DFT, which in a few left the potential's cell as it was.", "In our tests the cohesive energies of 22 transition metals missed by 0.4 eV per atom on average, and a compound carries its elements' errors in proportion.", "The formation energy is relative to bcc Ba, ω-Ti (lower in r²SCAN than its usual form) and O₂ molecules.", "A real form can lie above another if it is made at high pressure or temperature. DFT can also misrank two forms, as r²SCAN puts rutile above anatase, and hcp Co above bcc.", "The gap in r²SCAN is typically 20 to 30% too narrow, by our tests."], "values": {"formation_energy_eV_per_atom": -3.4, "energy_above_hull_meV_per_atom": 9, "cohesive_energy_eV_per_atom": 6.45, "band_gap_eV": 2.17, "gap_is_direct": false, "least_direct_gap_eV": 2.28, "density_g_per_cm3": 6.08, "volume_Å3_per_atom": 12.74, "magnetic_order": "none", "dimensions_of_bonding": 3, "is_polar": false, "nearest_neighbours_Å": {"Ti–O": 2.0, "Ba–O": 2.82}, "neighbours": {"Ba": "12 O at 2.82 Å [BaO₁₂ cuboctahedron]", "Ti": "6 O at 2.00 Å [TiO₆ octahedron]", "O": "2 Ti at 2.00 Å (180° apart) and 4 Ba at 2.82 Å"}, "shortest_distances_of_other_pairs_Å": {"Ba–Ti": 3.46, "Ba–Ba": 3.99, "Ti–Ti": 3.99}, "lowest_mixture_of_other_formulas": [{"formula": "Ba4Ti3O10", "space_group": "Fmm2", "share_of_atoms": 0.68, "formation_energy_eV_per_atom": -3.355, "structure_is_from": "the Materials Project"}, {"formula": "BaTi2O5", "space_group": "Pnma", "share_of_atoms": 0.32, "formation_energy_eV_per_atom": -3.394, "structure_is_from": "the Materials Project"}], "energy_above_that_mixture_meV_per_atom": -32}, "measured": ["Measured at 298 K, in space group P4mm: a = 3.990 Å and c = 4.023 Å (Aimi et al., Journal of the Ceramic Society of Japan, 2020; COD 1559964). The relaxed volume is 0.5% smaller. The relaxed crystal is more symmetric than the measured one: its cell's shape differs by strains of up to 0.6%, and its atoms are displaced by up to 0.11 Å.", "The measured activation energy for migration of its O atoms is 0.7 eV, by way of vacancies, from 466 to 1,273 K, from measured and published diffusion coefficients (assessed by Kessel et al., Physical Chemistry Chemical Physics, 2015).", "The measured enthalpy of formation is −3.441 eV per atom, at room temperature, for the crystal whose published structure has space group P4mm (quoted by Friedrich et al., arXiv:1811.08952, 2018).", "The measured band gap is 3.2 eV, at an unstated temperature, on a bulk sample, for the crystal whose published structure has space group P4mm (quoted by Rault et al., arXiv:1302.4603, 2013).", "The measured isotropic Poisson's ratio is 0.31, on a polycrystal, for the crystal whose published structure has space group P4mm (quoted by Ogawa, Ferroelectric Materials – Synthesis and Characterization, 2015).", "The measured highest Raman-active phonon that isn't an LO mode is 515 cm⁻¹, by Raman scattering, on a single crystal, for the crystal whose published structure has space group P4mm (Zhang et al., arXiv:2511.14974, 2025).", "The measured spontaneous polarisation is 26 μC/cm², along c, at room temperature, on a single crystal, for the crystal whose published structure has space group P4mm (quoted by Li et al., Journal of Applied Physics, 2005).", "The measured piezoelectric coefficient d₃₃ is 90 pC/N, along c, at room temperature, on a single crystal, for the crystal whose published structure has space group P4mm (quoted by Li et al., Journal of Applied Physics, 2005).", "The measured quadrupole coupling of its Ba atoms is 2.8 MHz, for ¹³⁷Ba, at room temperature, for the crystal whose published structure has space group P4mm (quoted by Veerapandiyan et al., arXiv:2111.11179, 2021).", "A measured enthalpy of formation is usually for about 298 K, and from the elements in their standard states. It includes zero-point motion and the heat that the compound and its elements take up from 0 K, which a calculated formation energy leaves out.", "A measured gap includes the effects of vibrations and of spin–orbit coupling, which usually narrow it, and an optical one is lower again by the exciton's binding. Where the gap is indirect, a value that isn't said to be direct or indirect may be the lowest direct gap.", "Measured: band gap 3.41 eV (thermal gap from high-temperature equilibrium conductivity (above 600 C), conductivity minimum vs PO2).", "Measured: density 6 g/cm³ (cubic perovskite, approximate).", "Measured: density 6.017 g/cm³ (cubic, above 393 K).", "Measured: density 6.02 g/cm³ (cubic).", "Measured on BaTiO3 (P4mm): formation enthalpy -1659.8 kJ/mol (298 K).", "Measured on BaTiO3 (tetragonal, P4mm): formation enthalpy -1641 kJ/mol.", "Measured on BaTiO3 (P4mm): formation enthalpy -1660 kJ/mol, or -3.441 eV/atom (298 K, Barin's thermochemical tables).", "Measured: volume 13.61 Å³/atom (diffraction).", "Measured: volume 12.89 Å³/atom (diffraction)."], "structure": {"cell": {"a": 3.994}, "sites": [["Ba", "1a", 0, 0, 0], ["Ti", "1b", 0.5, 0.5, 0.5], ["O", "3c", 0, 0.5, 0.5]], "relaxed_in": "r²SCAN", "before_relaxation": {"source": "a guess, made by putting other elements into a known structure and scaling its cell", "space_group": "I4/mcm", "cell": {"a": 5.612, "c": 8.141}, "sites": [["Ba", "4b", 0, 0.5, 0.25], ["Ti", "4c", 0, 0, 0], ["O", "4a", 0, 0, 0.25], ["O", "8h", 0.1913, 0.6913, 0]]}}, "notes_on_the_results": {"notes": ["DFT reaches this structure both by itself and after a learned potential has taken the relaxation's first steps. No distortion of lower symmetry was looked for, except any that an order of spins or orbitals brings, so the crystal may be unstable against one.", "The crystal's relaxation began in space group I4/mcm with 10 atoms in the primitive cell, and ended within 0.03 Å of the higher symmetry of space group Pm-3m.", "Through its 12 O, Ba shares faces with 6 Ba and 8 Ti, and corners with 12 Ba. Through its 6 O, Ti shares faces with 8 Ba, and corners with 6 Ti (Ti–O–Ti 180°).", "The crystal lies 9 meV per atom above another structure of this formula, a measured one (COD 9016624) in space group R3m. That structure has a formation energy of −3.408 eV per atom and 13.0 Å³ per atom, and is listed with 5 atoms in its primitive cell. On its own mesh of k-points, that structure's gap is 2.9 eV in r²SCAN.", "The BaTi₂O₅ in the mixture lies 4 meV per atom below a measured form, which is in space group C2 (COD 2013673).", "The relaxed crystal is itself among the listed phases, one from the Materials Project, and the Materials Project or the COD lists a sample in its space group.", "No moments survive from a start with parallel spins.", "The band gap is indirect, from R to Γ. The least direct gap lies at Γ."]}, "run_times": {"relaxation_and_ground_state": ["The learned potential PET-MAD, first guess at the structure, which DFT may not use (10 atoms): 16 s on 4 vCPUs (AMD EPYC).", "r²SCAN single point, 5 runs: from 5 s (5 atoms, 686 k-points) to 8 s (10 atoms, 75 k-points, spin-polarised) on 4 vCPUs (AMD EPYC), summing to 33 s.", "r²SCAN relaxation, 3 runs: from 6 s (5 atoms, 128 k-points, 2 steps) to 10 s (10 atoms, 75 k-points, 5 steps) on 4 vCPUs (AMD EPYC), summing to 24 s.", "r²SCAN single point with band energies, 2 runs (5 atoms, 128 k-points): 5 s (bands at 4 k-points) and 6 s (bands at 44 k-points) on 4 vCPUs (AMD EPYC).", "Together these used 5.6 vCPU-minutes."]}}